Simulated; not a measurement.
{"material": "amorphous SiO₂/largely crystalline HfO₂ with an oxide layer of 75% Ra and 25% Y", "family": "dipole layers between amorphous silica and largely crystalline hafnia", "design": {"dopant": "Ra", "codopant": "Y", "share": 25}, "added_cations_1e14_per_cm2": {"Ra": 5.44, "Y": 1.81}, "method": "Learned potentials made this structure. NEP89 quenched the two films, and PET-MAD relaxed them, and then, with every mass set to 25 u, melted the middle of the stack at 5000 K, held it at 3200 K for 4.5 ps, cooled it to 1400 K in 9 ps and then to 100 K, and relaxed it. r²SCAN at 500 eV (PAW, Γ point, dipole correction) then relaxed it for up to 12 steps, towards 0.12 eV/Å. Atoms tagged 0 stayed where the potentials put them, and those tagged 2 moved as one body. The undoped stacks' and crystalline oxides' values were calculated beforehand in the DFT code, with the same PAW files. A threshold shift is the vacuum step of a blank, which is the same stack with a layer of HfO₂, less this stack's.", "check_against_measurements": "This method missed its check: for six elements, differences between mean shifts were 0.32 V off, where 0.25 was allowed and predicting no change gives 0.44. That supports a large change's direction, and not its size. The other quantities are unchecked. No measured shift was compared for Ra. Measured with Y alone, in other stacks: −0.14 V for 0.1 nm of its oxide, and −0.22 V for 0.7 nm (Zheng et al., IEEE Transactions on Electron Devices, 2022).", "limits": "There is no silicon channel, gate metal or fixed charge, and the layer was put at the interface by hand. The potentials have no explicit long-range electrostatics. PET-MAD's energies favour large dipoles more than r²SCAN's do, so it probably exaggerates differences between layers. The slab's free faces can set its gap. The melt's height is fixed by an assumed volume for each oxide, which the added thickness mostly repeats.", "note": "This is one small glass. Its step scatters from glass to glass by 0.6 to 1.2 V, depending on the layer, so only the mean of many is a prediction. A state's shares are as the DFT code divides it among the atoms, and another division would give other shares.", "zero_of_the_shifts": "The blank only adds HfO₂ to HfO₂, which should shift nothing, yet its vacuum step lies 0.26 ± 0.05 V from that of the stack with no layer, for an unknown cause. So the zero of these shifts is unsure by about that much, and those from the blank were mostly more negative than the measured ones.", "threshold_shift_of_all_cells_V": {"mean": -0.952, "standard_error": 0.089, "cells": 128, "mean_from_the_stack_with_no_layer": -0.687}, "r2SCAN": {"vacuum_step_hafnia_less_silica_eV": -1.867, "slab_gap_eV": 3.294, "highest_filled_state_shares": {"O": 0.92, "Si": 0.04, "Hf": 0.0, "Ra": 0.04, "Y": 0.0}, "lowest_empty_state_shares": {"O": 0.5, "Si": 0.01, "Hf": 0.07, "Ra": 0.41, "Y": 0.01}, "threshold_shift_V": -0.06, "largest_force_left_eV_per_angstrom": 0.786, "dopants": {"Ra": {"effective_coordination_number": 5.19, "oxygen_bond_angstrom": 2.722, "share_of_its_oxygens_on_Si": 0.44, "share_of_its_oxygens_on_Hf": 0.63}, "Y": {"effective_coordination_number": 5.78, "oxygen_bond_angstrom": 2.305, "share_of_its_oxygens_on_Si": 0.31, "share_of_its_oxygens_on_Hf": 0.69}}, "Si_O_Si_bridges": 44, "oxygens_on_one_Si": 8, "O_O_bonds": 0}, "structure_from_the_learned_potentials": {"cell_angstrom": [10.5, 10.5, 30.0], "elements": "O O O O Si O O Si Si Si O O Si O O O O Si Si O O O O O Si Si O Si O O O O O Si Si Si O Si Si Si Si O O O O O O Si O O O O O O O O O O Si Si Si O O Si O O Si O O O Si O O O O O Hf O O Hf O O O O Hf O O O O O O O Hf O Hf O Hf O O Hf O O Hf Hf Hf Hf O Hf Hf O O Hf O O Hf O O O O O O Hf Hf O Hf O O O O O Hf Hf Hf O O Hf O Hf O O Hf O O O Ra Ra O O Ra Ra Y O Ra O O O Y O O Ra O", "tags": "10110100000110001001000101100101011111111000110110010101111011101001000121111222212212211111221112221112111221121212212121112112121222221221122211111111111111111", "positions_angstrom": [[2.187, 6.248, 10.586], [8.428, 9.501, 7.529], [1.283, 2.649, 9.681], [8.942, 4.862, 13.184], [6.46, 1.243, 6.052], [6.05, 8.723, 11.855], [7.334, 5.438, 5.769], [0.918, 10.482, 6.566], [5.293, 10.36, 8.297], [8.407, 6.592, 6.227], [3.147, 2.494, 6.135], [10.001, 1.685, 11.298], [7.672, 8.485, 11.421], [2.041, 4.934, 6.105], [6.105, 4.55, 8.019], [6.341, 0.931, 7.645], [5.124, 10.371, 9.901], [0.314, 2.493, 8.379], [7.405, 8.448, 8.224], [1.683, 9.822, 10.37], [0.814, 1.424, 7.289], [8.409, 8.034, 5.397], [5.873, 8.886, 7.835], [4.623, 5.294, 10.15], [0.693, 5.272, 6.973], [4.786, 9.164, 10.918], [5.598, 1.886, 12.348], [3.574, 0.929, 6.18], [9.287, 2.164, 8.772], [5.505, 2.896, 9.945], [3.861, 0.274, 7.656], [2.129, 1.394, 11.874], [2.281, 0.068, 5.668], [0.506, 9.367, 9.342], [5.526, 2.482, 13.871], [9.511, 6.042, 12.159], [8.508, 9.585, 12.153], [0.773, 6.409, 9.788], [9.054, 1.164, 10.063], [8.352, 3.351, 13.241], [2.123, 10.257, 11.863], [7.872, 6.982, 7.72], [10.147, 10.115, 5.618], [5.003, 0.852, 5.382], [4.201, 7.926, 10.067], [0.124, 7.883, 9.803], [0.218, 3.897, 7.638], [6.534, 2.294, 11.055], [1.335, 9.954, 13.226], [9.927, 5.966, 6.202], [1.153, 6.205, 8.201], [8.187, 6.988, 11.897], [7.592, 0.254, 5.392], [0.142, 6.73, 13.071], [3.555, 4.084, 8.146], [7.467, 1.135, 10.387], [4.029, 6.654, 12.372], [7.689, 3.228, 11.736], [0.973, 2.406, 11.258], [6.264, 4.364, 6.387], [3.8, 6.525, 10.801], [9.719, 10.278, 9.615], [10.171, 5.57, 10.691], [4.898, 4.13, 9.059], [1.018, 3.509, 12.387], [6.743, 2.852, 5.937], [3.355, 4.049, 6.52], [4.299, 3.404, 14.406], [0.94, 9.397, 7.77], [4.732, 4.597, 5.832], [8.635, 9.6, 5.919], [7.541, 8.48, 9.813], [4.515, 9.609, 22.802], [2.927, 6.019, 18.86], [5.181, 0.959, 17.534], [7.85, 2.695, 18.487], [3.816, 2.14, 16.15], [7.284, 0.862, 24.562], [1.986, 9.607, 22.596], [0.744, 2.609, 24.185], [7.284, 7.865, 24.574], [0.535, 7.682, 20.315], [7.283, 4.358, 24.568], [4.84, 4.363, 24.611], [6.494, 9.872, 17.314], [4.84, 7.857, 24.613], [4.519, 2.611, 22.797], [2.911, 0.308, 16.114], [8.432, 4.379, 20.977], [2.983, 9.69, 18.79], [3.22, 4.418, 20.982], [5.986, 1.145, 20.43], [5.989, 2.61, 24.191], [9.762, 9.608, 22.805], [7.241, 5.945, 20.344], [6.017, 4.085, 20.167], [7.459, 2.639, 20.413], [4.842, 0.861, 24.613], [7.235, 6.118, 22.613], [5.987, 9.609, 24.194], [2.885, 7.799, 16.907], [5.49, 8.196, 17.138], [1.836, 2.699, 20.537], [0.738, 6.11, 24.187], [4.365, 0.716, 19.38], [4.138, 7.836, 18.612], [5.271, 1.256, 14.904], [3.401, 7.859, 23.082], [5.983, 6.11, 24.194], [3.267, 2.525, 19.075], [0.888, 4.364, 19.872], [8.648, 7.861, 23.096], [8.458, 0.844, 20.944], [7.233, 9.611, 22.609], [1.778, 6.135, 20.565], [4.518, 6.111, 22.794], [10.096, 4.363, 24.616], [0.75, 1.091, 20.292], [2.037, 7.862, 24.56], [8.033, 9.746, 18.641], [9.764, 6.113, 22.801], [4.331, 4.47, 19.202], [7.156, 9.821, 20.536], [3.134, 0.712, 20.999], [3.404, 4.36, 23.079], [0.288, 0.059, 15.869], [5.449, 9.347, 19.486], [1.99, 2.612, 22.596], [3.09, 7.876, 20.798], [2.037, 4.356, 24.553], [1.612, 9.393, 16.966], [3.406, 0.86, 23.079], [8.652, 4.361, 23.094], [10.097, 0.861, 24.614], [9.766, 2.613, 22.802], [0.742, 9.607, 24.186], [0.497, 9.674, 18.66], [8.654, 0.86, 23.091], [2.037, 0.857, 24.55], [4.572, 3.889, 17.284], [1.653, 9.642, 20.407], [1.988, 6.116, 22.6], [10.095, 7.858, 24.618], [7.239, 2.615, 22.607], [7.097, 4.514, 16.735], [2.306, 5.264, 13.461], [8.008, 7.904, 20.782], [0.134, 7.764, 16.871], [9.498, 8.816, 14.311], [1.329, 5.52, 16.882], [0.884, 1.519, 14.273], [5.444, 6.334, 19.297], [9.989, 1.502, 17.924], [8.287, 6.114, 18.682], [9.358, 2.382, 14.05], [6.94, 3.311, 14.17], [9.474, 7.991, 18.75], [3.684, 9.73, 11.996], [1.935, 2.868, 15.725], [4.851, 9.084, 14.417], [7.283, 9.711, 15.622]]}, "structure_after_r2SCAN": {"cell_angstrom": [10.5, 10.5, 30.0], "elements": "O O O O Si O O Si Si Si O O Si O O O O Si Si O O O O O Si Si O Si O O O O O Si Si Si O Si Si Si Si O O O O O O Si O O O O O O O O O O Si Si Si O O Si O O Si O O O Si O O O O O Hf O O Hf O O O O Hf O O O O O O O Hf O Hf O Hf O O Hf O O Hf Hf Hf Hf O Hf Hf O O Hf O O Hf O O O O O O Hf Hf O Hf O O O O O Hf Hf Hf O O Hf O Hf O O Hf O O O Ra Ra O O Ra Ra Y O Ra O O O Y O O Ra O", "tags": "10110100000110001001000101100101011111111000110110010101111011101001000121111222212212211111221112221112111221121212212121112112121222221221122211111111111111111", "positions_angstrom": [[2.244, 6.272, 10.575], [8.428, 9.501, 7.529], [1.291, 2.684, 9.663], [8.734, 5.0, 13.116], [6.46, 1.243, 6.052], [6.088, 8.788, 11.867], [7.334, 5.438, 5.769], [0.918, 10.482, 6.566], [5.293, 10.36, 8.297], [8.407, 6.592, 6.227], [3.147, 2.494, 6.135], [9.996, 1.663, 11.269], [7.687, 8.633, 11.376], [2.041, 4.934, 6.105], [6.105, 4.55, 8.019], [6.341, 0.931, 7.645], [5.164, 10.404, 9.893], [0.314, 2.493, 8.379], [7.405, 8.448, 8.224], [1.711, 9.917, 10.32], [0.814, 1.424, 7.289], [8.409, 8.034, 5.397], [5.873, 8.886, 7.835], [4.651, 5.323, 10.136], [0.693, 5.272, 6.973], [4.837, 9.208, 10.922], [5.654, 1.771, 12.338], [3.574, 0.929, 6.18], [9.287, 2.164, 8.772], [5.423, 2.885, 9.965], [3.861, 0.274, 7.656], [2.113, 1.459, 11.848], [2.281, 0.068, 5.668], [0.53, 9.399, 9.337], [5.562, 2.339, 13.86], [9.545, 6.138, 12.234], [8.497, 9.878, 11.867], [0.815, 6.436, 9.805], [9.032, 1.134, 10.052], [8.226, 3.468, 13.192], [2.156, 10.323, 11.818], [7.872, 6.982, 7.72], [10.147, 10.115, 5.618], [5.003, 0.852, 5.382], [4.248, 7.973, 10.058], [0.204, 7.92, 9.839], [0.218, 3.897, 7.638], [6.508, 2.276, 11.021], [1.421, 9.94, 13.182], [9.927, 5.966, 6.202], [1.153, 6.205, 8.201], [8.344, 7.251, 11.997], [7.592, 0.254, 5.392], [0.168, 6.664, 13.263], [3.555, 4.084, 8.146], [7.434, 1.19, 10.269], [4.1, 6.747, 12.359], [7.621, 3.262, 11.682], [0.933, 2.43, 11.217], [6.264, 4.364, 6.387], [3.858, 6.572, 10.791], [9.728, 10.286, 9.54], [10.21, 5.664, 10.769], [4.898, 4.13, 9.059], [0.902, 3.518, 12.36], [6.743, 2.852, 5.937], [3.355, 4.049, 6.52], [4.196, 3.168, 14.192], [0.94, 9.397, 7.77], [4.732, 4.597, 5.832], [8.635, 9.6, 5.919], [7.527, 8.427, 9.796], [3.941, 10.288, 22.457], [2.439, 6.666, 18.557], [4.674, 1.644, 17.385], [7.462, 3.355, 18.138], [3.449, 2.577, 15.995], [6.71, 1.542, 24.217], [1.412, 10.286, 22.251], [0.17, 3.288, 23.839], [6.709, 8.544, 24.228], [-0.005, 8.342, 19.923], [6.709, 5.037, 24.223], [4.266, 5.042, 24.265], [6.166, 10.554, 16.653], [4.266, 8.536, 24.268], [3.945, 3.29, 22.452], [2.537, 0.81, 15.68], [7.91, 5.057, 20.655], [2.442, 10.324, 18.478], [2.695, 5.075, 20.651], [5.515, 1.834, 20.13], [5.414, 3.289, 23.846], [9.188, 10.288, 22.46], [6.738, 6.618, 19.987], [5.556, 4.734, 19.706], [6.993, 3.299, 20.03], [4.267, 1.541, 24.268], [6.66, 6.797, 22.268], [5.413, 10.288, 23.849], [2.516, 8.337, 16.58], [4.953, 9.08, 17.01], [1.34, 3.343, 20.175], [0.164, 6.789, 23.842], [3.904, 1.291, 19.162], [3.657, 8.487, 18.416], [5.478, 1.186, 14.981], [2.826, 8.538, 22.737], [5.409, 6.789, 23.849], [2.789, 3.176, 18.754], [0.393, 5.006, 19.469], [8.073, 8.54, 22.75], [7.959, 1.522, 20.632], [6.659, 10.29, 22.264], [1.23, 6.794, 20.196], [3.943, 6.79, 22.449], [9.522, 5.042, 24.27], [0.218, 1.765, 19.91], [1.463, 8.542, 24.215], [7.451, 10.478, 18.261], [9.189, 6.792, 22.456], [3.816, 5.101, 18.842], [6.659, 10.49, 20.159], [2.558, 1.414, 20.678], [2.829, 5.04, 22.734], [-0.075, 0.45, 15.593], [4.821, 9.946, 19.519], [1.416, 3.291, 22.251], [2.535, 8.518, 20.486], [1.463, 5.035, 24.208], [1.179, 9.879, 16.718], [2.831, 1.539, 22.734], [8.077, 5.041, 22.749], [9.522, 1.54, 24.268], [9.192, 3.292, 22.456], [0.168, 10.286, 23.841], [-0.043, 10.333, 18.308], [8.08, 1.54, 22.746], [1.462, 1.536, 24.205], [4.055, 4.595, 16.904], [1.056, 10.322, 20.046], [1.413, 6.795, 22.255], [9.52, 8.537, 24.272], [6.665, 3.294, 22.262], [6.624, 5.142, 16.464], [2.391, 5.187, 13.367], [7.519, 8.577, 20.443], [-0.212, 8.285, 16.67], [9.387, 9.011, 14.062], [0.914, 6.021, 16.527], [0.855, 1.725, 14.12], [4.941, 6.998, 19.003], [9.58, 2.16, 17.439], [7.761, 6.772, 18.331], [9.248, 2.538, 13.993], [6.807, 3.395, 14.122], [8.904, 8.683, 18.31], [3.715, 9.822, 11.937], [1.632, 3.347, 15.544], [4.238, 8.838, 14.356], [7.175, 9.451, 15.481]]}, "run_times": ["melt and quench of 2 cells with the learned potential PET-MAD, 64 runs (161 atoms): 4,298 to 8,013 s each on 4 vCPUs (AMD EPYC).", "r²SCAN relaxation, 128 runs (161 atoms): 317 to 2,439 s each on 16 vCPUs (AMD EPYC, Intel Xeon).", "HSE06 single point, 4 runs (161 atoms): 705 to 939 s each on 16 vCPUs (AMD EPYC, Intel Xeon)."]}